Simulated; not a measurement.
{"formula": "Cu2ZnO4", "space_group": "I4_1/amd", "property": "lattice thermal conductivity", "of": {"temperature_K": 600}, "method": {"name": "the phonons' Boltzmann equation with three-phonon, four-phonon and isotope scattering, and wave-like tunnelling between branches, on forces from r²SCAN", "program": "The DFT code, phono3py 4.13 and FourPhonon 1.3, with our own scripts for the force constants", "known_error": "In our test of r²SCAN near 300 K on 44 crystals that are bonded in three dimensions, it lay typically 13% above single crystals' measured values and 50% above polycrystals', and one in ten was off by a factor of 2."}, "notes": ["The crystal is taken as perfectly ordered, and any mixing of its elements on one kind of site, as in a solid solution, would usually lower the conductivity, and greatly if their masses differ widely.", "The conductivity is a mean over directions, for the perfect lattice as it is at 0 K, whether or not that survives to this temperature.", "The force constants were fitted to the forces in 72 randomly displaced supercells, with Born charges found by perturbation theory with r²SCAN.", "The strongest bonds set the cubic forces' share, which says little of a loosely held atom.", "The carriers' medians are weighted by the heat that each mode carries, and that of the free path needn't be the product of the other two. These medians follow whichever modes still carry the heat, so more scattering can raise them.", "The carriers' speed along a direction is only its part that way, and the figures that name no direction are of the mean.", "Branches are counted from the lowest at each wavevector.", "The phonons' mesh has 490 wavevectors, and a listed mode's share of the heat is that of all its equivalent wavevectors together. The modes nearest Γ also stand for the longer waves that the mesh misses, so their shares, and those of the lowest frequencies, depend on the mesh.", "Tunnelling between branches is in the conductivity, and is left out of the shares of the heat and of the medians.", "The grains' walls are taken to scatter every phonon. The values by axis within one grain have the bulk crystal's tunnelling.", "Wavevectors q are in the reciprocal axes of the conventional cell.", "The remaining notes are on the crystal's structure and ground state.", "The gap of an oxide of Zn, Cd, In or tetravalent Sn in r²SCAN is often half the real one."], "values": {"conductivity_W_per_m_K": 11, "conductivity_by_axis_W_per_m_K": {"a": 16, "b": 16, "c": 3.2}, "isotopically_pure_conductivity_W_per_m_K": 12, "conductivity_in_100_nm_grains_W_per_m_K": 8.8, "conductivity_by_axis_within_one_100_nm_grain_W_per_m_K": {"a": 12, "b": 12, "c": 2.0}, "frequency_below_which_heat_is_carried_in_100_nm_grains_cm-1": {"50%": 105, "90%": 254}, "percent_of_heat_by_the_lowest_three_branches_in_100_nm_grains": 40, "lattice_thermal_diffusivity_mm2_per_s": 3.3, "isochoric_heat_capacity_MJ_per_m3_K": 3.49, "heat_carriers": {"median_free_path_nm": 21, "median_speed_km_per_s": 3.5, "median_lifetime_ps": 6.4, "percent_of_heat_capacity_that_carries_half_the_heat": 2.8}, "heat_carriers_along_the_best_direction": {"median_speed_km_per_s": 3.0, "median_lifetime_ps": 5.8, "percent_of_heat_capacity_that_carries_half_the_heat": 1.6}, "heat_carriers_along_the_worst_direction": {"median_speed_km_per_s": 1.8, "median_lifetime_ps": 25, "percent_of_heat_capacity_that_carries_half_the_heat": 0.21}, "frequency_below_which_heat_is_carried_cm-1": {"50%": 98, "90%": 238}, "percent_of_heat_by_frequency_cm-1": {"0 to 50": 15, "50 to 100": 37, "100 to 150": 15, "150 to 200": 10, "200 to 250": 15, "250 to 300": 3, "over 300": 5}, "percent_of_heat_by_branch": {"1": 14, "2": 22, "3": 13, "4": 8, "5": 7, "6": 2, "7 to 42": 34}, "modes_that_carry_the_most_heat": [{"branch": 3, "at": "q = (1/7, 0, 1/5)", "equivalent_wavevectors": 8, "frequency_cm-1": 62, "speed_km_per_s": 5.4, "lifetime_ps": 15, "percent_of_heat": 2.9}, {"branch": 3, "at": "q = (1/7, 0, 0)", "equivalent_wavevectors": 4, "frequency_cm-1": 58, "speed_km_per_s": 5.7, "lifetime_ps": 20, "percent_of_heat": 2.8}, {"branch": 2, "at": "q = (2/7, 1/7, 1/5)", "equivalent_wavevectors": 16, "frequency_cm-1": 68, "speed_km_per_s": 4.0, "lifetime_ps": 13, "percent_of_heat": 2.0}, {"branch": 2, "at": "q = (1/7, 1/7, 1/5)", "equivalent_wavevectors": 8, "frequency_cm-1": 52, "speed_km_per_s": 3.4, "lifetime_ps": 25, "percent_of_heat": 1.8}, {"branch": 2, "at": "q = (1/7, 0, 0)", "equivalent_wavevectors": 4, "frequency_cm-1": 22, "speed_km_per_s": 2.5, "lifetime_ps": 61, "percent_of_heat": 1.7}, {"branch": 2, "at": "q = (2/7, 1/7, 2/5)", "equivalent_wavevectors": 16, "frequency_cm-1": 72, "speed_km_per_s": 3.5, "lifetime_ps": 12, "percent_of_heat": 1.5}, {"branch": 3, "at": "q = (1/7, 1/7, 1/5)", "equivalent_wavevectors": 8, "frequency_cm-1": 73, "speed_km_per_s": 4.7, "lifetime_ps": 10, "percent_of_heat": 1.4}, {"branch": 1, "at": "q = (1/7, 0, 1/5)", "equivalent_wavevectors": 8, "frequency_cm-1": 23, "speed_km_per_s": 2.2, "lifetime_ps": 42, "percent_of_heat": 1.4}], "heat_capacity_weighted_anharmonic_linewidth_percent_of_frequency": 2.9, "cubic_forces_at_classical_thermal_displacements_percent_of_harmonic": 24, "four_phonon_percent_of_heat_carrying_phonons_scattering": 13, "tunnelling_percent_of_conductivity": 6}, "structure": {"origin_choice": 2, "cell": {"a": 5.405, "c": 10.469}, "sites": [["Cu", "8c", 0, 0, 0], ["Zn", "4b", 0, 0.25, 0.375], ["O", "16h", 0, 0.0223, 0.7486]], "relaxed_in": "r²SCAN", "starting_structure": "a calculated one from the Materials Project"}, "ground_state": {"method": "r²SCAN", "program": "dft", "energy_above_hull_meV_per_atom": 36, "magnetic_order": "none"}, "notes_on_the_results": {"notes": ["The conductivity would be 14% higher without four-phonon scattering, and 1% lower in the relaxation-time approximation.", "Our own correction for the longest sound waves, which phono3py's mesh samples poorly, gives 7% of the conductivity.", "Tunnelling isn't calculated again for the mean values without four-phonon scattering, with one isotope of each element and in grains, but is held at 0.71 W/(m K).", "By the fitted force constants, the lowest optical mode at Γ is 89 cm⁻¹, moving the atoms mostly perpendicular to c, with 55% of its kinetic energy on Cu, 24% on O and 21% on Zn; and the lowest mode of the waves that double the cell, at q = (1/2, 0, 1/2), is 60 cm⁻¹, moving the atoms mostly perpendicular to c, with 67% of its kinetic energy on Cu and 32% on O.", "A separate calculation of its harmonic spectrum, by frozen waves, found no imaginary mode at its own wavevectors.", "The remaining notes are on the crystal's structure and ground state.", "The crystal lies 36 meV per atom above another structure of this formula, one from the Materials Project in space group Fd-3m."]}, "run_times": {"this_property": ["Drawing of randomly displaced supercells: 1 s on 4 vCPUs (AMD EPYC).", "r²SCAN single point, 29 runs: from 14 s (42 atoms, 12 k-points) to 3.0 min (70 atoms, 24 k-points) on 4 vCPUs, summing to 22 min.", "r²SCAN single point, 47 runs: from 8 s (42 atoms, 18 k-points) to 56 s (70 atoms, 12 k-points) on 16 vCPUs, summing to 12 min.", "r²SCAN DFPT permittivity and Born charges with their ground state (14 atoms, 147 k-points, further k-points of its own for the field's response): 36 s on 4 vCPUs (AMD EPYC 9R45).", "phono3py and FourPhonon, phonon Boltzmann transport with three-phonon scattering and randomly sampled four-phonon processes, after a fit of force constants to given forces (14 atoms, 490 three-phonon q-points): 2.9 min on 16 vCPUs (Intel Xeon).", "Together these used 5.5 vCPU-hours."]}}